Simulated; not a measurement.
{"formula": "Mg2B2O5", "space_group": "P-1", "property": "point defect", "of": {"defect": "Cl on O's site", "site": ["O", "2i", 0.2708, 0.7249, 0.5053]}, "method": {"name": "r²SCAN supercell at one k-point, searched from several starting structures in PBEsol, relaxed in VASP, given its energies by single points in our DFT code, corrected for its size, and set against HSE06's band edges", "program": "VASP 6.6.1 for the supercells' structures, with our DFT code for their energies, our DFT code for the band edges and the permittivity, and pydefect 0.10.1 for the correction", "known_error": "Twenty donors' levels were 0.15 eV from measured ones on average, but the seven deeper than 0.1 eV were 0.4 off and the worst 1.4; formation energies were 0.5 eV off for Schottky and Frenkel pairs, nearly all in halides, and a like calculation of neutral oxygen vacancies was 0.8 eV off. All those tests but the oxygen vacancies' had VASP's energies for the supercells, and not our DFT code's. The cells weren't relaxed again in our DFT code, which would usually change the energies only slightly. A capture's relaxation and emission peak are more sensitive to that."}, "notes": ["The remaining notes are on the crystal's structure and ground state.", "The gap in r²SCAN is typically 20 to 30% too narrow, by our tests."], "caution": "Some of these results are doubtful; see the notes after them.", "structure": {"cell": {"a": 3.111, "b": 6.162, "c": 9.202, "alpha": 104.43, "beta": 90.26, "gamma": 92.08}, "sites": [["Mg", "2i", 0.2313, 0.2098, 0.3543], ["Mg", "2i", 0.2657, 0.6271, 0.8973], ["B", "2i", 0.1644, 0.1205, 0.8308], ["B", "2i", 0.1995, 0.6817, 0.3569], ["O", "2i", 0.0632, 0.8618, 0.3001], ["O", "2i", 0.2357, 0.3042, 0.9466], ["O", "2i", 0.2416, 0.4775, 0.2583], ["O", "2i", 0.2708, 0.7249, 0.5053], ["O", "2i", 0.2771, 0.9069, 0.8197]], "relaxed_in": "r²SCAN", "starting_structure": "a measured one from the Crystallography Open Database"}, "values": {"host_band_gap_eV": 7.17, "stable_charges": [1, -1], "transition_levels": [{"charges": "+1/-1", "above_valence_band_eV": 4.73, "below_conduction_band_eV": 2.45}], "formation_energy_with_fermi_level_at_valence_band_top_eV": {"+1": -1.11, "0": 3.99, "-1": 8.35}, "formation_energy_with_fermi_level_in_mid_gap_eV": 2.48, "growth_for_these_energies": {"favours_the_defect": "most", "chemical_potentials_from_elements_at_0_K_eV": {"Cl": -2.31, "O": -4.32}, "in_equilibrium_with": ["solid B₆O from the Materials Project", "solid MgCl₂ from the Materials Project", "solid Mg₃B₇O₁₃Cl from the Materials Project"]}, "capture_of_a_carrier": {"charge_before": -1, "captures": "hole", "zero_phonon_line_eV": 4.36, "relaxation_energy_eV": 2.41, "mean_phonon_energy_meV": 90, "huang_rhys_factor": 26.7, "classical_barrier_to_nonradiative_capture_eV": 0.39, "emission_peak_if_radiative_eV": 1.95, "emission_width_at_300_K_eV": 1.13}}, "ground_state": {"method": "r²SCAN", "program": "our DFT code", "energy_above_hull_meV_per_atom": 0, "magnetic_order": "none"}, "notes_on_the_results": {"notes": ["Charges from +1 to −1 were calculated, in a supercell of 108 atoms whose images lie 10.3 Å apart. There, at one mean-value k-point, away from Γ, VASP relaxed twelve defect structures with PBEsol, and then, with r²SCAN, the best at each charge that the defect held. A relaxation stops, often at its first step in the second functional, once it is predicted to gain under 4 meV more in the first or 8 meV in the second, and that gain is counted. One that runs out of steps may have up to 50 meV left. The size correction (after Kumagai and Oba) uses a static permittivity of 6.2 to 7.3 by axis. Of three sites it is on the one that is lowest at a charge of +1, by 0.60 and 0.79 eV in PBEsol. Its other charges were started only there, and on another site its levels may differ. Of the five sites that O has, only three were calculated.", "Aligned by the mean electrostatic potential, HSE06's valence-band top lies 0.91 eV below r²SCAN's, and its conduction-band bottom 0.25 eV above r²SCAN's, whose gap is 6.02 eV with the supercell's settings. Unless it is said below, a deep level stays put while those edges move, so its depth changes by that edge's shift.", "The formation energies and levels are from single points in our DFT code with r²SCAN, at the same k-point, on the structures that VASP relaxed: the perfect cell's and the defect's at charges of +1, 0 and −1. The elements' energies are our DFT code's too, as the chemical potentials are. The structures, the spins, the orbitals that decide which states count and the relaxation that follows a capture are VASP's. So are r²SCAN's own gap and band edges above, and the energy by which the perfect crystal traps a carrier, which therefore compares only roughly with the energies here.", "The level (+1/−1) takes more than one electron at once (negative U), and there the charge 0 lies 0.37 eV higher.", "At a charge of +1, it has 1 B at 1.79 Å and 2 Mg at 2.28 to 2.36 Å, where O had 1 B at 1.34 Å and 2 Mg at 1.98 to 2.02 Å. At a charge of −1, it has 1 B at 2.09 Å and 2 Mg at 2.25 to 2.34 Å, where O had 1 B at 1.34 Å and 2 Mg at 1.98 to 2.02 Å, and one B atom has moved 0.9 Å away from the defect's site.", "At a charge of −1 the defect can capture a hole from the valence-band top, which frees 4.36 eV. The atoms then move, by 2.6 amu^½ Å in mass-weighted distance, and give 2.41 eV to phonons, so the emission peaks at 1.95 eV. Of that relaxation, 0.38 eV is the correction for the cell's size, mostly for the ions' polarisation beyond it. The motion and its forces are only those within the cell. By the forces that set off that motion, the phonons' mean energy is 90 meV, and so the Huang–Rhys factor is 27. That makes the band 1.10 eV wide at half its height in the cold, and 1.13 eV at 300 K. The two states' parabolas cross 0.39 eV up, which is the classical barrier to capture without light. Any error in HSE06's gap passes into these energies. This capture is at the level (0/−1), 4.36 eV above the valence-band top and 2.82 eV below the conduction-band bottom. That isn't among the levels above, since the state at a charge of 0 misses being stable by 0.37 eV where it comes nearest. In that state, with one unpaired electron and 43% of the atoms' spin on one B, it has 1 B at 1.92 Å and 2 Mg at 2.22 to 2.36 Å, where O had 1 B at 1.34 Å and 2 Mg at 1.98 to 2.02 Å. Stiff modes rule the phonons' mean energy, so the Huang–Rhys factor is a lower bound. The hole is taken from its band's edge, though by this method it first traps itself in this crystal, by 1.12 eV, which would lower the zero-phonon line by as much. In our tests in GaN, this method's emission peaks were 0.15 to 0.9 eV too low.", "Cl₂ and O₂ are taken as no richer than at 1000 K and 1 bar, and all else is at 0 K. With the Fermi level less than 1.11 eV above the valence-band top its energy is below zero, so it would form until it had pushed the Fermi level back. The supercell's shape and volume were held, and the strain around this Cl reaches its images, so the formation energies may be too high or too low.", "Only the nearest neighbours are listed, so longer bonds may be left out. HSE06 often makes so wide a gap too narrow, by a few tenths of an eV or, in the widest, by over 2 eV, so levels may lie further from one edge or both than is given, and one just inside the true gap may be missed. The edges' error also passes into the formation energies of charged states, and of those with a shallow or localised carrier."]}, "run_times": {"this_property": ["Our DFT code, r²SCAN single point, 5 runs: from 12 s (18 atoms, 60 k-points) to 66 s (108 atoms, 1 k-point, spin-polarised) on 4 vCPUs, summing to 2.6 min.", "Our DFT code, HSE06 single point with band energies (18 atoms, 30 k-points, bands at 1 k-point): 47 s on 16 vCPUs (AMD EPYC).", "Our DFT code, r²SCAN single point with band energies (18 atoms, 120 k-points, bands at 4 k-points): 9 s on 16 vCPUs (AMD EPYC).", "Our DFT code, r²SCAN DFPT Γ-point phonons, permittivity and Born charges with their ground state (18 atoms, 60 k-points, further k-points of its own for the field's response): 32 s on 16 vCPUs (AMD EPYC).", "pydefect, finite-size charge corrections, 12 runs: 2 to 4 s each on 4 vCPUs (AMD EPYC), summing to 37 s.", "Its runs, timed or not, include those on the perfect crystal, and any on an element, but not those behind its hull of competing phases."]}}